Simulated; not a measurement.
{"formula": "Sr2ZrIrO6", "space_group": "I4/m", "property": "relaxed structure and formation energy", "method": {"name": "r²SCAN", "program": "Our DFT code, and our DFT code for spin–orbit coupling, in r²SCAN's locally collinear form", "known_error": "On oxides and halides in our tests, it missed measured formation enthalpies by 0.07 eV per atom and volumes by 1% on average. Its competing phases and elements may have used any of our builds. Put on one zero, their energies agreed within 0.13 meV per atom in nine of ten, but about one magnetic run in fifty ended in another state."}, "notes": ["The values with spin–orbit coupling rest on a further run, with no atom moved and the spins started along c. All the others leave it out. In our tests on six compounds, our DFT code and VASP differed by 0.01 eV per atom on average in the coupling's effect on the formation energy.", "The hull is built from a list of measured and predicted phases of these elements, in the same method. Most of those were relaxed by a learned potential and then loosely by DFT, which in a few left the potential's cell as it was.", "In our tests the cohesive energies of 22 transition metals missed by 0.4 eV per atom on average, and a compound carries its elements' errors in proportion.", "The states at the Fermi level are averaged over about 0.1 eV.", "A label such as O1 counts that element's sites, in the structure's order.", "Without a U, r²SCAN can turn an insulating oxide or halide with moments into a metal.", "The magnetic orders were compared without spin–orbit coupling, which is strong on Ir, and can change which is lowest.", "r²SCAN can give a metal moments that are too large, or that the real one lacks, and can choose the wrong order."], "caution": "Some of these results are doubtful; see the notes after them.", "values": {"formation_energy_eV_per_atom": -2.722, "energy_above_hull_meV_per_atom": 0, "cohesive_energy_eV_per_atom": 6.07, "band_gap_eV": 0.0, "states_at_fermi_level_per_eV_per_atom": 0.33, "unenhanced_sommerfeld_coefficient_mJ_per_K2_per_mol_of_atoms": 0.78, "density_g_per_cm3": 7.06, "volume_Å3_per_atom": 13.05, "magnetic_order": "ferromagnetic", "kind_of_order_is_decided_in_this_method": true, "net_moment_μB_per_formula_unit": 1.0, "formation_energy_with_spin_orbit_eV_per_atom": -2.742, "band_gap_with_spin_orbit_eV": 0.0, "dimensions_of_bonding": 3, "is_polar": false, "nearest_neighbours_Å": {"Ir–O": 1.99, "Zr–O": 2.07, "Sr–O": 2.64}, "neighbours": {"Sr": "12 O (4 at 2.64, 4 at 2.83 and 4 at 3.09 Å) [SrO₁₂ cuboctahedron]", "Zr": "6 O at 2.07 Å [ZrO₆ octahedron]", "Ir": "6 O (4 at 1.99 and 2 at 2.00 Å) [IrO₆ octahedron]", "O1": "1 Ir at 2.00 Å, 1 Zr at 2.07 Å (Ir–O–Zr 180°) and 4 Sr at 2.83 Å", "O2": "1 Ir at 1.99 Å, 1 Zr at 2.07 Å (Ir–O–Zr 161°) and 4 Sr (2 at 2.64 and 2 at 3.09 Å)"}, "shortest_distances_of_other_pairs_Å": {"Sr–Zr": 3.49, "Sr–Ir": 3.49}, "lowest_mixture_of_other_formulas": [{"formula": "SrIrO3", "space_group": "Cmcm", "share_of_atoms": 0.5, "formation_energy_eV_per_atom": -1.845, "structure_is_by_analogy": true}, {"formula": "SrZrO3", "space_group": "Pnma", "share_of_atoms": 0.5, "formation_energy_eV_per_atom": -3.592, "structure_is_from": "the Materials Project"}], "energy_above_that_mixture_meV_per_atom": -3}, "structure": {"cell": {"a": 5.663, "c": 8.141}, "sites": [["Sr", "4d", 0, 0.5, 0.25], ["Zr", "2a", 0, 0, 0], ["Ir", "2b", 0, 0, 0.5], ["O", "4e", 0, 0, 0.2538], ["O", "8h", 0.2142, 0.2959, 0]], "relaxed_in": "r²SCAN", "before_relaxation": {"source": "a calculated one, made by putting other elements into a structure from the Materials Project or the Crystallography Open Database and relaxing it with the learned potential PET-OMat", "space_group": "I4/m", "cell": {"a": 5.721, "c": 8.19}, "sites": [["Sr", "4d", 0, 0.5, 0.25], ["Zr", "2a", 0, 0, 0], ["Ir", "2b", 0, 0, 0.5], ["O", "4e", 0, 0, 0.2539], ["O", "8h", 0.2128, 0.2956, 0]]}}, "notes_on_the_results": {"notes": ["A learned potential took the relaxation's first steps, and DFT finished it. Its relaxation looked for no distortion of lower symmetry, except any that an order of spins or orbitals brings. A separate calculation of its harmonic phonons, in the same method, gave an imaginary mode. That may mean that the crystal would distort at 0 K, but in a metal or a magnet it can also be only an error of that calculation. These values are for the structure as given.", "Through its 12 O, Sr shares faces with 6 Sr, 4 Zr and 4 Ir, and corners with 12 Sr. Through its 6 O, Zr shares faces with 8 Sr, and corners with 6 Ir. Through its 6 O, Ir shares faces with 8 Sr, and corners with 6 Zr.", "The formation energy is relative to fcc Sr (ferromagnetic in r²SCAN, unlike the real metal; the moments lower that metal by about 8 meV per Sr atom), ω-Zr (lower in r²SCAN than its usual form), fcc Ir and O₂ molecules.", "Another structure of this formula, one built by analogy with a form of Sr₂LuIrO₆, in space group P2_1/c, lies 2 meV per atom below the crystal, which counts as a tie, and has nearly the same volume.", "The Ir ions lie on a symmetry axis and, by a rough count from the net moment, may have their d level partly filled. Uniform strains that split it led to no clearly lower state, but no run started from a Jahn–Teller distortion that alternates from ion to ion. So r²SCAN could have missed a gap that needs such a distortion, or an order of the orbitals or charges.", "Its states at the Fermi level have no value with spin–orbit coupling, since the ground state and the further runs with it and without it don't all have the same net moment, which may or may not be the coupling's doing.", "Spin–orbit coupling takes its largest spin moment from 0.46 to 0.03 μB.", "The run with the coupling was started afresh, and also from larger moments. The starts ended within 0.1 meV per atom of each other, and the first is given.", "With spin–orbit coupling, Ir's spin density can point many ways within each atom, and r²SCAN has no unique form for that. The run with it takes the locally collinear form, which follows the spin's direction at each point. The gap and Ir's spin can depend strongly on that choice, and on the code. The projected form, which is our DFT code's default and takes only the spin along one axis, tends to give narrower gaps, and the multicollinear form wider ones. None is known to be the most accurate. We haven't tested this form's energies or densities of states against another code."]}, "run_times": {"relaxation_and_ground_state": ["The learned potential PET-MAD, first guess at the structure, which DFT may not use (10 atoms): 18 s on 4 vCPUs (AMD EPYC).", "Our DFT code, r²SCAN single point, 11 runs (10 atoms): from 7 s (4×4×4 k-mesh, spin-polarised) to 20 s (256 k-points, spin-polarised, light settings) on 4 vCPUs, summing to 2.2 min.", "Our DFT code, r²SCAN single point, 9 runs (spin-polarised): from 5 s (20 atoms, 100 k-points, light settings) to 77 s (20 atoms, 512 k-points) on 16 vCPUs (AMD EPYC), summing to 2.9 min.", "Our DFT code, r²SCAN relaxation, 5 runs (spin-polarised): from 9 s (10 atoms, 300 k-points, 6 steps) to 3.7 min (40 atoms, 256 k-points, 4 steps) on 16 vCPUs (AMD EPYC), summing to 13 min.", "Our DFT code, r²SCAN single point (20 atoms, 32 k-points, spin-polarised): 9 s on 16 vCPUs (AMD EPYC).", "Our DFT code, r²SCAN relaxation, 2 runs (20 atoms, spin-polarised): 65 s (168 k-points, 6 steps) and 87 s (360 k-points, 3 steps) on 16 vCPUs (AMD EPYC).", "Our DFT code, r²SCAN single point with band energies, 2 runs (10 atoms, 1,024 k-points, spin-polarised): 13 s (bands at 11 k-points) and 21 s (bands at 242 k-points) on 16 vCPUs (AMD EPYC).", "Our DFT code, r²SCAN single point (10 atoms, 5×5×5 k-mesh, with the density of states on a finer mesh, spin-polarised): 2.1 min on 4 vCPUs (Intel Xeon).", "Our DFT code, r²SCAN+SOC single point, 2 runs (10 atoms, 5×5×5 k-mesh, with the density of states on a finer mesh): 2.8 to 5.4 min each on 4 vCPUs (Intel Xeon).", "Together these used 6.0 vCPU-hours."]}}